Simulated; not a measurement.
{"formula": "Tb2Sn2O7", "space_group": "Fd-3m", "property": "surface energy and band edges", "of": {"face": "(3 3 1)", "terminations": ["O, with Tb3SnO4 at 0.30 Å beneath it as cut", "O, with 2 O at 0.24 Å beneath it as cut"]}, "method": {"name": "r²SCAN on a slab", "program": "our DFT code"}, "notes": ["The cut parts a slightly buckled plane of atoms, and a face that ends in the whole plane can have very different values.", "The cut breaks 11.8 Tb–O (2.26 to 2.50 Å) and 7.6 Sn–O (2.05 Å) bonds per nm², for the two new faces together.", "The slab's two sides differ, so its energy and stress are their means, and any pair of numbers is in the order of the terminations.", "The slab is bare and stoichiometric. A learned potential (PET-OMat) chose its cut.", "The values leave out spin–orbit coupling.", "The remaining notes are on the crystal's structure and ground state.", "Tb is calculated as trivalent, with its 4f electrons held in the core, so their moment and levels are left out. Its PAW file is pslibrary's, regenerated with an added f projector that was set by agreement with VASP.", "Tb's filled 4f level can really lie above the anions' bands, and narrow the gap greatly.", "The gap in r²SCAN is usually too narrow, unless a real 4f level lies inside it.", "The ground state's values with spin–orbit coupling are our DFT code's without it, plus the changes that VASP finds in r²SCAN, since our DFT code can't add it with our PAW files that hold 4f electrons in the core."], "caution": "Some of these results are doubtful; see the notes after them.", "values": {"mean_surface_energy_J_per_m2": null, "ionisation_energy_eV": null, "electron_affinity_eV": null}, "structure": {"origin_choice": 2, "cell": {"a": 10.417}, "sites": [["Tb", "16c", 0, 0, 0], ["Sn", "16d", 0.5, 0.5, 0.5], ["O", "8a", 0.125, 0.125, 0.125], ["O", "48f", 0.4128, 0.125, 0.125]], "relaxed_in": "r²SCAN", "starting_structure": "a calculated one from the Materials Project", "slab": {"atoms": 176, "thickness_A": 19.1, "surface_cell": {"a": 7.37, "b": 16.47, "gamma": 77.1}}}, "ground_state": {"method": "r²SCAN", "program": "our DFT code", "energy_above_hull_meV_per_atom": 0, "magnetic_order_without_4f_moments": "none"}, "notes_on_the_results": {"notes": ["As cut, the slab has an electric field inside, from a polar cut or from charge that passes between its sides, and it wasn't relaxed. Another termination of this face needn't have one. Such a field tilts a slab's levels, and makes its energy depend on its thickness. So its figures are unreliable, and none is given as a value."], "on_the_method": {"known_error": "None applies, since it gives no value."}}, "run_times": {"this_property": ["The learned potential PET-OMat, first guess at the structure, which DFT may not use (22 atoms): 12 s on 4 vCPUs (AMD EPYC).", "The learned potential PET-OMat, screening and relaxations of candidate slabs, 6 runs: from 64 s (at most 128 atoms, 1 face) to 4.2 min (at most 128 atoms, 7 faces) on 16 vCPUs, summing to 15 min.", "Our DFT code, r²SCAN single point, 25 runs: from 17 s (66 atoms, 6 k-points, cell with vacuum) to 25 min (176 atoms, 32 k-points, cell with vacuum) on 16 vCPUs, summing to 2.0 h.", "Our DFT code, r²SCAN single point, 4 runs: from 11 s (22 atoms, 36 k-points) to 24 s (44 atoms, 24 k-points) on 4 vCPUs (AMD EPYC), summing to 72 s.", "Our DFT code, r²SCAN single point, 2 runs (22 atoms): 19 s (42 k-points) and 7.2 min (896 k-points) on 4 vCPUs (Intel Xeon).", "Our DFT code, r²SCAN relaxation in a fixed cell, 3 runs (cell with vacuum): from 41 s (66 atoms, 6 k-points, 5 steps) to 2.3 min (110 atoms, 20 k-points, 7 steps) on 16 vCPUs (AMD EPYC), summing to 3.9 min.", "Our DFT code, HSE06 single point, 2 runs: 18 s (22 atoms, 16 k-points) and 2.0 h (66 atoms, 6 k-points, cell with vacuum) on 16 vCPUs (AMD EPYC).", "Our DFT code, r²SCAN single point with band energies, 2 runs (22 atoms, bands at 1 k-point): 6 s (16 k-points) and 6 s (3×3×3 k-mesh) on 4 vCPUs (AMD EPYC).", "Together these used 71 vCPU-hours.", "These runs were for 8 cuts of its faces together."]}}